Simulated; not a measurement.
{"formula": "Na2BaUF8", "space_group": "P1", "property": "magnetic ground state among collinear orders", "method": {"name": "r²SCAN+U (U = 1 eV on uranium)", "program": "dft", "known_error": "On oxides and halides of Ce and uranium we have tested it on only two measured magnets, which are too few to give its error."}, "notes": ["The moments are spins alone, and a site's is that within a sphere whose radius is about 0.4 of its atom's shortest bond.", "The values with spin–orbit coupling rest on a further run, with no atom moved and the spins started along c. All the others leave it out. A small change in an actinide's spin doesn't show that the coupling matters little.", "The moments on uranium are the spins alone, without the orbital moment, which opposes the spin and is usually as large or larger. The real moments on uranium, and their order, may be quite different, or they may vanish.", "In our tests on UO₂, CeO₂ and CeF₃, the gap in r²SCAN+U was about 1 to 3 eV too narrow (against the measured gaps in Chen and Kaltsoyannis, J. Phys. Chem. C 126, 11426, 2022; Lukens et al., Chemical Science, 2023; and Itoh et al., Journal of Luminescence, 2009).", "With spin–orbit coupling a gap in r²SCAN+U is usually too narrow, so it needn't be nearer the real one than the gap without."], "caution": "Some of these results are doubtful; see the notes after them.", "values": {"magnetic_order": "ferromagnetic", "kind_of_order_is_decided_in_this_method": false, "net_moment_μB_per_formula_unit": 2.0, "magnetisation_T": 0.12, "site_moments_μB": {"U": 1.7}, "with_spin_orbit": {"sizes_of_spin_moments_μB": {"U": 1.6}, "net_spin_moment_μB_per_formula_unit": 1.89}, "without_it_on_the_same_k_points": {"sizes_of_spin_moments_μB": {"U": 1.7}, "net_spin_moment_μB_per_formula_unit": 2.0}, "list_of_orders": [{"order": "spins opposed in none of the U–U pairs at 5.62 Å, all at 5.84 Å, half at 7.00 Å and all at 7.25 Å", "energy_meV_per_magnetic_atom": -0.1}, {"order": "spins opposed in none of the U–U pairs at 5.62 Å, all at 5.84 Å, half at 7.00 Å and none at 7.25 Å", "energy_meV_per_magnetic_atom": -0.1}, {"order": "spins opposed in all of the U–U pairs at 5.62 Å, all at 5.84 Å, all at 7.00 Å and none at 7.25 Å", "energy_meV_per_magnetic_atom": -0.1}, {"order": "spins opposed in none of the U–U pairs at 5.62 Å, none at 5.84 Å, all at 7.00 Å and all at 7.25 Å", "energy_meV_per_magnetic_atom": -0.1}, {"order": "parallel spins", "energy_meV_per_magnetic_atom": 0}]}, "structure": {"cell": {"a": 5.619, "b": 5.837, "c": 6.994, "alpha": 111.88, "beta": 110.1, "gamma": 97.14}, "sites": [["Na", "1a", 0, 0, 0], ["Na", "1a", 0.3185, 0.8194, 0.6431], ["Ba", "1a", 0.5354, 0.5371, 0.0808], ["U", "1a", 0.7787, 0.2776, 0.5594], ["F", "1a", 0.1202, 0.1357, 0.7405], ["F", "1a", 0.1283, 0.6437, 0.851], ["F", "1a", 0.4138, 0.2509, 0.2611], ["F", "1a", 0.4805, 0.8939, 0.4169], ["F", "1a", 0.6106, 0.5906, 0.7342], ["F", "1a", 0.7203, 0.2029, 0.854], ["F", "1a", 0.8535, 0.0087, 0.2706], ["F", "1a", 0.9237, 0.5268, 0.418]], "relaxed_in": "r²SCAN+U (U = 1 eV on uranium)", "starting_structure": "a calculated one from the Alexandria database"}, "ground_state": {"method": "r²SCAN+U", "program": "dft", "energy_above_hull_meV_per_atom": 21}, "notes_on_the_results": {"notes": ["By their coarse meshes of k-points, the list's energies can be several meV off.", "The lowest orders that were compared lie within 1 meV per magnetic atom of each other, so in this method the crystal would order only below about 10 K, if at all, unless other pairs of spins couple more strongly.", "The crystal's relaxation moved far from the starting structure.", "The crystal's structure is within 0.1 Å of space group C2.", "The crystal's relaxation began in space group I-4 with 12 atoms in the primitive cell, and didn't keep that symmetry.", "The magnetic order is undecided, since the lowest states are too close to rank with confidence. One of them has opposed spins and no net moment, and the values are for another.", "This is the lowest state found from 12 collinear starts. The list's distances and energies, per U, are from rougher runs with fewer k-points, on the structure relaxed from parallel spins. With the full k-points, and relaxed only where that promised a gain, the best other state lies within 0.1 meV per U of it. The list leaves out further states, from −0.1 up.", "The electrons with a U may settle in several states, and this is the lowest that a search found in this cell. The orbitals with a U have less symmetry than the starting structure, and the atoms were free to follow. An order of f orbitals can distort a crystal far more here than it really does."]}}